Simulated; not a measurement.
{"formula": "C26H34N8NiO6S2", "space_group": "P-1", "property": "orbital make-up of the electronic states", "method": {"name": "r²SCAN+rVV10, with Löwdin's projections of the states", "program": "our DFT code", "known_error": "In our tests on 61 crystals, our DFT code and VASP agreed within 0.05 eV on a centre and 1 point on a share nine times in ten, but another choice of orbitals often changes a share by 10 to 60% of itself, and typically moves a centre by 0.1 eV, or by 0.3 for an early metal's d and 0.7 for a metal's p."}, "notes": ["Our DFT code projects the states on free atoms' orbitals, made orthogonal by Löwdin's method, and our own script averages over energy, so counts and shares are approximate.", "A shell's centre is the mean energy of the middle 80% of its filled states, over all its element's atoms, and its marks are the means around their 10% and 90% points. Its count includes its share of the bonds, so a formally empty shell has one too.", "What a shell has below the lowest energy that is counted, as in the 2s bands of N, O and F, is left out, so its count can be short.", "Energies are from the valence-band top, and states are counted down to −12 eV. A shell may have gaps between its marks, so its centre is a mean and needn't be a level. Weight in a distant band can pull a mark far out, and the centre too.", "The shares of the highest filled and the lowest empty state are means over any states that are degenerate with them. Those within 0.3 eV can differ, since a flatter band nearby can outweigh that state.", "The rest of the states lies in shells that aren't named, such as most elements' outer s, or in no orbital, as between the atoms. Most metals' empty p shells aren't projected on, so their neighbours' counts and shares take in part of that weight.", "The remaining notes are on the crystal's structure and ground state.", "Without a U, the gap in r²SCAN+rVV10 of a compound with moments on an open d shell can be several times too narrow.", "r²SCAN+rVV10 can choose the wrong magnetic order, or give one to a crystal that really has none."], "caution": "The crystal's structure or ground state is in some doubt; see the notes after the results.", "values": {"filled_shells": {"N 2p": {"electrons_per_atom": 3.0, "centre_eV": -5.78, "lower_mark_eV": -9.3, "upper_mark_eV": -1.4}, "H 1s": {"electrons_per_atom": 0.6, "centre_eV": -6.18, "lower_mark_eV": -9.8, "upper_mark_eV": -3.8}, "Ni 3d": {"electrons_per_atom": 8.2, "centre_eV": -1.76, "lower_mark_eV": -4.8, "upper_mark_eV": -0.4}, "C 2p": {"electrons_per_atom": 2.7, "centre_eV": -5.79, "lower_mark_eV": -9.4, "upper_mark_eV": -2.6}, "O 2p": {"electrons_per_atom": 4.5, "centre_eV": -4.34, "lower_mark_eV": -8.9, "upper_mark_eV": -1.7}, "S 3p": {"electrons_per_atom": 4.4, "centre_eV": -2.15, "lower_mark_eV": -6.1, "upper_mark_eV": -0.6}}, "shares_within_0.3_eV_of_the_valence_band_top_percent": {"Ni 3d": 34, "N 2p": 26, "O 2p": 10, "C 2p": 8, "S 3p": 6, "H 1s": 5, "the rest": 10}, "shares_within_0.3_eV_of_the_conduction_band_bottom_percent": {"O 2p": 43, "N 2p": 27, "C 2p": 25, "Ni 3d": 1, "H 1s": 1, "the rest": 3}, "shares_of_the_highest_filled_state_percent": {"Ni 3d": 33, "N 2p": 27, "S 3p": 9, "O 2p": 9, "C 2p": 8, "H 1s": 5, "the rest": 10}, "shares_of_the_lowest_empty_state_percent": {"O 2p": 44, "C 2p": 26, "N 2p": 25, "Ni 3d": 2, "the rest": 3}, "other_spins_edge_below_the_valence_band_top_eV": 0.34, "other_spins_edge_above_the_conduction_band_bottom_eV": 0.01, "top_and_bottom_have_opposite_spins": true}, "structure": {"cell": {"a": 7.095, "b": 9.708, "c": 11.229, "alpha": 96.5, "beta": 106.57, "gamma": 98.95}, "sites": [["N", "2i", 0.1095, 0.3685, 0.2178], ["N", "2i", 0.1622, 0.1623, 0.9435], ["N", "2i", 0.2359, 0.897, 0.0278], ["N", "2i", 0.3722, 0.775, 0.5552], ["H", "2i", 0.0443, 0.6369, 0.647], ["H", "2i", 0.0206, 0.6417, 0.9742], ["H", "2i", 0.0492, 0.4924, 0.8772], ["H", "2i", 0.087, 0.5338, 0.3482], ["H", "2i", 0.1063, 0.2583, 0.2106], ["H", "2i", 0.0993, 0.1455, 0.4136], ["H", "2i", 0.2238, 0.4068, 0.4152], ["H", "2i", 0.2092, 1.003, 0.5793], ["H", "2i", 0.2203, 0.8835, 0.8392], ["H", "2i", 0.3026, 0.6477, 0.8115], ["H", "2i", 0.3096, 0.5457, 0.2031], ["H", "2i", 0.3179, 0.381, 0.1173], ["H", "2i", 0.3692, 0.6446, 0.973], ["H", "2i", 0.4252, 0.4181, 0.2849], ["H", "2i", 0.4301, 0.7477, 0.3335], ["H", "2i", 0.4449, 0.8065, 0.1443], ["H", "2i", 0.4611, 0.8834, 0.9402], ["Ni", "1a", 0, 0, 0], ["C", "2i", 0.0572, 0.6066, 0.8892], ["C", "2i", 0.0926, 0.4217, 0.3429], ["C", "2i", 0.1674, 0.0561, 0.3952], ["C", "2i", 0.1859, 0.0223, 0.2732], ["C", "2i", 0.1925, 0.2225, 0.8632], ["C", "2i", 0.2271, 0.9766, 0.4874], ["C", "2i", 0.265, 0.6813, 0.8964], ["C", "2i", 0.2844, 0.9075, 0.252], ["C", "2i", 0.3008, 0.843, 0.9214], ["C", "2i", 0.3055, 0.4334, 0.2049], ["C", "2i", 0.3137, 0.8609, 0.4621], ["C", "2i", 0.3263, 0.8683, 0.1355], ["C", "2i", 0.349, 0.8307, 0.3474], ["O", "2i", 0.1203, 0.0941, 0.186], ["O", "2i", 0.3403, 0.8021, 0.6574], ["O", "2i", 0.4514, 0.6744, 0.531], ["S", "2i", 0.2367, 0.3072, 0.7541]], "relaxed_in": "r²SCAN+rVV10", "starting_structure": "a measured one from the Crystallography Open Database"}, "ground_state": {"method": "r²SCAN+rVV10", "program": "our DFT code", "energy_above_hull_meV_per_atom": 272, "magnetic_order": "ferromagnetic", "kind_of_order_is_decided_in_this_method": false}, "notes_on_the_results": {"notes": ["The remaining notes are on the crystal's structure and ground state.", "Its volume ends 7% smaller than in the measured structure from which it began. The calculation leaves out thermal and zero-point expansion.", "The magnetic order is undecided, since the lowest states are too close to rank with confidence. The spins lie 7.1 Å or more apart and hardly couple, so they would be paramagnetic at all but the lowest temperatures."]}, "run_times": {"this_property": ["Our DFT code, r²SCAN+rVV10 single point with density of states (77 atoms, 36 k-points, 324-point k-mesh for the density of states, spin-polarised): 4.5 min on 16 vCPUs (AMD EPYC)."]}}